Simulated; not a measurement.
{"formula": "Sc3C2", "space_group": "R-3m", "property": "optical response and colour of a metal", "method": {"name": "r²SCAN+rVV10", "program": "dft", "known_error": "In our tests on 21 metals, its reflectance near 633 nm missed the measured one by 4 percentage points in the median, but by 19 to 28 in copper, TiN and AuAl₂, and in an earlier test by 38 in VN."}, "notes": ["The spectrum is that of independent particles, without local fields or spin–orbit coupling. The free electrons' damping isn't calculated, but taken as 0.1 eV. The transitions between bands are smeared by 0.1 eV, and their lifetimes, which would smooth peaks and dips, are left out.", "A reflectance is a flat surface's at normal incidence, and the colour is that of its mirror reflection in daylight. They and ε are means over polarisations. The film is free-standing and has that mean ε, and the sunlight is AM1.5G. The sphere is far smaller than the wavelength, and a value for a range is a mean over photon energy.", "Local fields would change ε most for light polarised perpendicular to its layers.", "The lowest plasmon is taken as the first energy at which ε₁ rises through zero with an ε₂ under 2, or under 5 if that zero is sharp. The strongest peak of energy loss can lie far higher."], "caution": "The crystal's structure or ground state is in some doubt; see the notes after the results.", "values": {"unscreened_plasma_energy_of_free_electrons_eV": 2.04, "least_unscreened_plasma_energy_over_polarisations_eV": 0.34, "polarisation_of_plasmon_and_onset": "across c", "lowest_plasmon_eV": 6.55, "interband_onset_eV": 0.53, "reflectance_percent": {"450 nm": 41, "550 nm": 40, "633 nm": 41, "650 nm": 41}, "permittivity_at_633_nm": {"ε1": 8.6, "ε2": 13}, "interband_ε2": {"0.5 eV": 0.54, "0.75 eV": 2.7, "1 eV": 8.9, "1.25 eV": 9.8, "1.5 eV": 11, "2 eV": 13, "3 eV": 11, "5 eV": 5.8}, "colour_CIELAB": {"L*": 69, "a*": 2, "b*": 0, "C*": 2}, "sunlight_absorbed_by_an_opaque_piece_percent": 61, "daylight_through_a_10_nm_film_percent": 34, "width_of_hyperbolic_range_eV": 0.19, "absorption_of_a_small_sphere_in_water_um2_per_um3": {"400 to 700 nm": 14, "700 to 1350 nm": 4.5}, "mean_interband_ε2_from_800_to_2500_nm": 6.9}, "structure": {"cell": {"a": 3.355, "c": 25.657}, "sites": [["Sc", "3a", 0, 0, 0], ["Sc", "6c", 0, 0, 0.2368], ["C", "6c", 0, 0, 0.3899]], "relaxed_in": "r²SCAN+rVV10", "starting_structure": "a calculated one, made by putting other elements into a structure from the Materials Project or the Crystallography Open Database and relaxing it with the learned potential PET-OMat"}, "ground_state": {"method": "r²SCAN+rVV10", "program": "dft", "energy_above_hull_meV_per_atom": 52, "magnetic_order": "none"}, "notes_on_the_results": {"notes": ["The free electrons' plasma energy is 2.04 eV (2.5 across c and 0.3 along c). The plasmon is given for light polarised across c, where the crystal conducts best. That polarisation's ε₁ first rises through zero at 0.56 eV, but with an ε₂ of 4.7 that is too damped to count as a plasmon. With such a loss a zero counts only if its width is under a fifth of its energy, and this one's width is 0.13 eV, which depends on the assumed damping. The lowest zero that is sharp, or has little loss, is the plasmon at 6.55 eV. By axis, the lowest plasmons are: 6.55 eV (a zero at 0.56 eV is too damped) across c and 5.92 eV (a zero at 3.31 eV is too damped) along c.", "Up to 8 eV, the mean ε₂ of the transitions between bands has local peaks of 13 at 2.0 eV, 7.8 at 4.5 eV and 6.4 at 7.7 eV. For light polarised across c, the ε₂ of the transitions between bands first reaches 1 at 0.53 eV. A clear window, in which it stays under 1 just above the plasmon, is looked for only where the plasmon lies under 5 eV.", "At 633 nm, by axis, ε is 9.1 + 10i across c and 7.6 + 19i along c. Depending on the polarisation, it reflects 37% across c and 48% along c, a contrast of 10 points by the unrounded values.", "Between 0.5 and 5 eV, a small sphere of it in water absorbs with its most prominent peak at 3.60 eV, where its cross-section for each volume is 38 μm² per μm³ and ε is −0.27 + 5.3i for the polarisation that absorbs most. By 5 eV that cross-section has risen further, to 54. The sphere's plasmon needs ε₁ near −3.5 and a small ε₂.", "From 0.3 eV, the lowest energy that is looked at, to 0.49 eV the crystal is hyperbolic: ε₁ is negative for one polarisation and positive for another, and in both larger in size than ε₂. The loss matters least at 0.33 eV, where ε is −35 + 16i across c and 14 + 0.33i along c. Its upper end is set by the negative ε₁, and just beyond it ε is −5.4 + 5.4i across c.", "The remaining notes are on the crystal's structure and ground state.", "Another structure of this formula, one from Alexandria in space group P-3m1, lies 17 meV per atom below the crystal."]}, "run_times": {"this_property": ["r²SCAN+rVV10 single point with independent-particle optics (5 atoms, 784 k-points, 41 empty bands): 5.0 min on 4 vCPUs (AMD EPYC)."]}}